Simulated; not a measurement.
{"material": "amorphous Sc₀.₅Tb₀.₅O₁.₀₉N₀.₂₇ on InP", "family": "amorphous insulators on silicon, germanium and other cubic channels", "design": {"channel": "InP", "host": "Tb", "guest": "Sc", "share": 0.5, "nitrogen": 0.2}, "what": "one periodic stack of amorphous Sc₀.₅Tb₀.₅O₁.₀₉N₀.₂₇ and InP(001), with two interfaces", "formula": "In48Sc30Tb30N18O75P40", "method": "A stack is periodic, with two abrupt interfaces on InP(001), and has no native oxide, interlayer, hydrogen or fixed charge. Both of the channel's faces end in In. The insulator has just enough extra anions to take the electrons of the faces' cut bonds. The insulator was melted and quenched between the faces by the learned potential PET-MAD, with every mass set to 25 u, under restraints that keep the channel whole, its back bonds free of anions, the anions apart and the film unpolarised. Then r²SCAN relaxed it for up to about eight steps at one k-point, with the channel's inner planes held, and lined up the two sides by the potentials at their atoms. The insulator's edges are medians over 6 cells of the glass alone, which PET-MAD quenched and r²SCAN relaxed. They are from PBE0 with 1/ε∞ of exact exchange, in one snapshot of PET-MAD's zero-point and 300 K vibrations. The channel's edges are HSE06's at r²SCAN's lattice, with the valence edge raised as spin–orbit coupling raises r²SCAN's. The code is our DFT code, but for the channel's lattice and spin–orbit shift and the glass's ε∞, which are VASP's.", "check_against_measurements": {"summary": "This method failed its check, against internal photoemission from one group on 12 channels and photoemission from seven groups on silicon. Between channels, a change in the insulator's conduction edge over the channel's valence edge was 0.68 eV off (root mean square), where 0.5 was allowed and predicting no change gives 0.70. A change of insulator was 0.69 eV off for electrons, against 0.64, and 0.87 for holes, against 0.92. Without silica, both were about twice as far off as predicting no change. Against internal photoemission, the conduction edges of insulators other than silica lay 0.5 eV too low on silicon, on average, and 0.5 eV too high on germanium. Barriers for holes were 0.7 eV too high on average, and Al₂O₃'s and HfO₂'s on silicon 0.9 to 2.3 eV too high. Nine of the alloy channels weren't compared, SiGe among them. The channel's gap, which the barrier for electrons subtracts, is unchecked, as are the density, the permittivity and the bonds.", "properties": {}}, "known_limit": "Where our DFT code holds a lanthanide's 4f shell in the core, it uses pslibrary's PAW files with an added f projector. That projector was set by agreement with VASP, so a repeat in VASP isn't wholly independent.", "caveats": ["The potential feels no long-range field, and it sets where the ions near the interface end up, and so the interface's dipole. Melting eight pairs again in r²SCAN moved their mean barriers by up to 0.7 eV, and the standard errors leave that out.", "A stack has a gap if r²SCAN gives it over 0.3 eV at its one k-point. The others are averaged in, and the mean is unsound if they are the majority.", "The learned potential treated Tb as Y. DFT has Tb with its 4f shell in the core, so the edges leave out any 4f levels.", "By our own rule, a cell is partly crystallised if its cations' strongest Bragg peak is over half a perfect crystal's. Glassy ones have 0.15 to 0.4 of it, and some lie between.", "The hybrid's gaps of these glasses can miss those of real films by about 2 eV either way. Silica's is 9.9 eV against a measured 8.9 (Afanas'ev and Stesmans, 2000)."], "this_stack": {"electron_barrier_ev": 2.127, "hole_barrier_ev": 0.615, "r2scan_gap_at_one_k_point_ev": 1.506}, "mean_of_all_stacks": {"electron_barrier_ev": 1.985, "hole_barrier_ev": 0.758, "percent_with_a_gap": 90.0}, "partly_crystallised": false, "strongest_bragg_peak_of_the_cations": 0.291, "mean_atom_of_the_channel_faces": {"bonds_to_insulator_anions": 2.0, "bonds_to_insulator_cations": 0.25, "bonds_along_the_face": 0.0, "share_with_under_four_bonds": 0.125}, "largest_force_left_ev_angstrom": 0.11, "quench_ps": 13.8, "structure_from_learned_potential": {"lattice_angstrom": [[11.81, 0.0, 0.0], [0.0, 11.81, 0.0], [0.0, 0.0, 34.288]], "sites_fractional": [["In", 0.0003, 0.9666, 0.4354], ["In", 0.2704, 0.2531, 0.4261], ["In", 0.0294, 0.5066, 0.4336], ["In", 0.2509, 0.735, 0.4275], ["In", 0.4681, 0.9496, 0.4181], ["In", 0.8051, 0.2999, 0.4427], ["In", 0.4939, 0.4601, 0.4408], ["In", 0.7643, 0.7521, 0.4296], ["P", 0.1335, 0.3721, 0.3864], ["P", 0.3822, 0.1175, 0.3845], ["P", 0.1283, 0.8687, 0.3859], ["P", 0.386, 0.6083, 0.3889], ["P", 0.6398, 0.3712, 0.3941], ["P", 0.8819, 0.1256, 0.3991], ["P", 0.6354, 0.8677, 0.3851], ["P", 0.881, 0.6147, 0.3896], ["In", 0.9994, 0.2471, 0.3468], ["In", 0.2464, 0.998, 0.3427], ["In", 0.9966, 0.7459, 0.3445], ["In", 0.2535, 0.5017, 0.3438], ["In", 0.5108, 0.2561, 0.3456], ["In", 0.7582, 0.0093, 0.3463], ["In", 0.4959, 0.7408, 0.3439], ["In", 0.7482, 0.499, 0.3458], ["P", 0.125, 0.125, 0.3014], ["P", 0.375, 0.375, 0.3014], ["P", 0.125, 0.625, 0.3014], ["P", 0.375, 0.875, 0.3014], ["P", 0.625, 0.125, 0.3014], ["P", 0.875, 0.375, 0.3014], ["P", 0.625, 0.625, 0.3014], ["P", 0.875, 0.875, 0.3014], ["In", 0.0, 0.0, 0.2583], ["In", 0.25, 0.25, 0.2583], ["In", 0.0, 0.5, 0.2583], ["In", 0.25, 0.75, 0.2583], ["In", 0.5, 0.0, 0.2583], ["In", 0.75, 0.25, 0.2583], ["In", 0.5, 0.5, 0.2583], ["In", 0.75, 0.75, 0.2583], ["P", 0.125, 0.375, 0.2153], ["P", 0.375, 0.125, 0.2153], ["P", 0.125, 0.875, 0.2153], ["P", 0.375, 0.625, 0.2153], ["P", 0.625, 0.375, 0.2153], ["P", 0.875, 0.125, 0.2153], ["P", 0.625, 0.875, 0.2153], ["P", 0.875, 0.625, 0.2153], ["In", 0.0, 0.25, 0.1722], ["In", 0.25, 0.0, 0.1722], ["In", 0.0, 0.75, 0.1722], ["In", 0.25, 0.5, 0.1722], ["In", 0.5, 0.25, 0.1722], ["In", 0.75, 0.0, 0.1722], ["In", 0.5, 0.75, 0.1722], ["In", 0.75, 0.5, 0.1722], ["P", 0.125, 0.125, 0.1292], ["P", 0.375, 0.375, 0.1292], ["P", 0.125, 0.625, 0.1292], ["P", 0.375, 0.875, 0.1292], ["P", 0.625, 0.125, 0.1292], ["P", 0.875, 0.375, 0.1292], ["P", 0.625, 0.625, 0.1292], ["P", 0.875, 0.875, 0.1292], ["In", 0.99, 0.0138, 0.0853], ["In", 0.251, 0.2515, 0.0867], ["In", 0.9989, 0.5047, 0.085], ["In", 0.2514, 0.7519, 0.0825], ["In", 0.4974, 0.0012, 0.0858], ["In", 0.7493, 0.2503, 0.0861], ["In", 0.4961, 0.5085, 0.0826], ["In", 0.7453, 0.7496, 0.0862], ["P", 0.1333, 0.3811, 0.0435], ["P", 0.3886, 0.1433, 0.0419], ["P", 0.1289, 0.9071, 0.0425], ["P", 0.3755, 0.6322, 0.035], ["P", 0.6436, 0.3865, 0.0427], ["P", 0.8633, 0.1325, 0.0358], ["P", 0.6145, 0.8679, 0.0431], ["P", 0.8709, 0.6303, 0.0403], ["In", 0.9946, 0.2796, 0.0005], ["In", 0.251, 0.0422, 0.9968], ["In", 0.9832, 0.7878, 0.0072], ["In", 0.2664, 0.4817, 0.9926], ["In", 0.5268, 0.2667, 0.9981], ["In", 0.7349, 0.9861, 0.9962], ["In", 0.4808, 0.7963, 0.9838], ["In", 0.7789, 0.4833, 0.9912], ["O", 0.3261, 0.3071, 0.7007], ["O", 0.4134, 0.3898, 0.9755], ["Tb", 0.127, 0.1071, 0.9057], ["N", 0.4574, 0.5678, 0.4886], ["Sc", 0.7727, 0.7918, 0.5222], ["Sc", 0.4606, 0.0347, 0.9396], ["Sc", 0.9912, 0.182, 0.5964], ["Tb", 0.5543, 0.9532, 0.5505], ["O", 0.8334, 0.645, 0.8365], ["O", 0.6764, 0.4136, 0.8398], ["O", 0.9198, 0.8633, 0.5439], ["Tb", 0.45, 0.366, 0.6552], ["O", 0.8856, 0.1785, 0.5346], ["N", 0.8837, 0.9104, 0.7908], ["O", 0.9932, 0.9815, 0.7169], ["Sc", 0.5102, 0.5221, 0.749], ["O", 0.0514, 0.2232, 0.9474], ["Sc", 0.7101, 0.3005, 0.7119], ["O", 0.2137, 0.1445, 0.474], ["O", 0.9918, 0.5189, 0.8904], ["O", 0.2545, 0.998, 0.6812], ["Sc", 0.1285, 0.2222, 0.8099], ["O", 0.4933, 0.2915, 0.8651], ["O", 0.35, 0.7175, 0.6466], ["Tb", 0.8522, 0.4732, 0.5164], ["O", 0.1918, 0.3483, 0.5262], ["O", 0.1173, 0.71, 0.9767], ["O", 0.1455, 0.9003, 0.7893], ["Tb", 0.2794, 0.7184, 0.7967], ["N", 0.3666, 0.3494, 0.4646], ["O", 0.4543, 0.5286, 0.6895], ["O", 0.6925, 0.7979, 0.5748], ["O", 0.0724, 0.2792, 0.7119], ["O", 0.3511, 0.916, 0.9702], ["Tb", 0.0592, 0.2273, 0.5051], ["O", 0.4799, 0.9798, 0.8868], ["Tb", 0.1506, 0.0974, 0.7152], ["Sc", 0.9471, 0.2672, 0.6741], ["Tb", 0.4882, 0.4824, 0.837], ["O", 0.9845, 0.8277, 0.8575], ["N", 0.1932, 0.4728, 0.9349], ["O", 0.8296, 0.4008, 0.675], ["N", 0.252, 0.1456, 0.7713], ["O", 0.1698, 0.7582, 0.7013], ["Sc", 0.3176, 0.3063, 0.759], ["Tb", 0.8568, 0.0702, 0.7553], ["Sc", 0.0329, 0.7604, 0.4938], ["N", 0.3953, 0.7051, 0.9344], ["O", 0.8816, 0.6781, 0.9319], ["Sc", 0.2274, 0.8623, 0.6549], ["O", 0.3681, 0.6312, 0.7516], ["Tb", 0.72, 0.1188, 0.6396], ["Tb", 0.5947, 0.2527, 0.8097], ["Sc", 0.183, 0.3642, 0.6747], ["O", 0.1099, 0.1281, 0.5573], ["Tb", 0.0306, 0.6546, 0.8495], ["N", 0.6784, 0.4665, 0.9407], ["Tb", 0.0167, 0.7988, 0.7532], ["O", 0.1246, 0.9341, 0.9332], ["O", 0.9723, 0.1466, 0.799], ["O", 0.3673, 0.6357, 0.8469], ["Sc", 0.0552, 0.5879, 0.9411], ["Sc", 0.2906, 0.6274, 0.7006], ["Sc", 0.015, 0.9767, 0.8272], ["O", 0.3739, 0.8677, 0.8177], ["Sc", 0.8641, 0.4353, 0.6122], ["O", 0.701, 0.9452, 0.5135], ["N", 0.9551, 0.3753, 0.4695], ["O", 0.0393, 0.3517, 0.6289], ["O", 0.6421, 0.8758, 0.8392], ["N", 0.4688, 0.3778, 0.7805], ["Sc", 0.4917, 0.7337, 0.4891], ["O", 0.1078, 0.9275, 0.4869], ["Tb", 0.0852, 0.9365, 0.5702], ["Tb", 0.6648, 0.0093, 0.8822], ["Sc", 0.8859, 0.2754, 0.8378], ["O", 0.5032, 0.3148, 0.5479], ["O", 0.9077, 0.4025, 0.799], ["O", 0.0485, 0.8454, 0.6343], ["O", 0.9275, 0.0258, 0.5974], ["O", 0.8217, 0.1672, 0.6958], ["N", 0.1368, 0.6319, 0.4631], ["Tb", 0.383, 0.3021, 0.9202], ["Tb", 0.7826, 0.5763, 0.6912], ["O", 0.719, 0.1729, 0.8543], ["O", 0.4513, 0.7761, 0.5431], ["O", 0.1365, 0.614, 0.6082], ["N", 0.3709, 0.8561, 0.4575], ["Tb", 0.5038, 0.4952, 0.5515], ["O", 0.1269, 0.7557, 0.5434], ["Tb", 0.8021, 0.5456, 0.8953], ["Tb", 0.166, 0.4407, 0.5853], ["Tb", 0.0572, 0.4925, 0.7578], ["O", 0.9006, 0.834, 0.458], ["Tb", 0.9822, 0.6682, 0.5771], ["O", 0.8971, 0.6546, 0.5155], ["O", 0.7197, 0.3427, 0.4939], ["O", 0.5836, 0.5921, 0.7961], ["Sc", 0.2727, 0.001, 0.8048], ["O", 0.7956, 0.8807, 0.8929], ["O", 0.6378, 0.6783, 0.9052], ["Tb", 0.7589, 0.5202, 0.7944], ["O", 0.7414, 0.438, 0.5687], ["O", 0.7131, 0.2089, 0.7631], ["Tb", 0.288, 0.7192, 0.5782], ["N", 0.9307, 0.6357, 0.7239], ["O", 0.834, 0.2525, 0.6133], ["O", 0.3146, 0.5371, 0.5539], ["N", 0.5447, 0.1944, 0.9411], ["N", 0.1028, 0.6491, 0.7914], ["Sc", 0.7566, 0.7779, 0.6278], ["O", 0.8718, 0.8819, 0.9703], ["O", 0.9686, 0.0355, 0.8831], ["O", 0.1817, 0.3707, 0.7867], ["N", 0.6665, 0.0854, 0.5778], ["O", 0.787, 0.9344, 0.6523], ["O", 0.6653, 0.7247, 0.4793], ["Sc", 0.9544, 0.972, 0.6571], ["O", 0.0337, 0.1274, 0.6522], ["Sc", 0.3007, 0.5913, 0.9017], ["O", 0.6523, 0.6992, 0.6644], ["O", 0.4406, 0.482, 0.9007], ["O", 0.2869, 0.37, 0.6255], ["O", 0.2984, 0.132, 0.9394], ["Sc", 0.5029, 0.6385, 0.6488], ["O", 0.9421, 0.4322, 0.9683], ["Tb", 0.3556, 0.237, 0.5192], ["O", 0.5132, 0.5104, 0.6137], ["O", 0.0546, 0.2708, 0.8635], ["Sc", 0.9636, 0.8933, 0.9117], ["Sc", 0.2251, 0.8005, 0.9441], ["Sc", 0.5375, 0.5691, 0.936], ["O", 0.1734, 0.074, 0.8441], ["O", 0.6041, 0.2538, 0.6691], ["O", 0.2485, 0.8902, 0.5959], ["Sc", 0.8037, 0.8182, 0.834], ["N", 0.6185, 0.9252, 0.9508], ["N", 0.1598, 0.5173, 0.6985], ["Tb", 0.6934, 0.2644, 0.5516], ["Tb", 0.4849, 0.8028, 0.8627], ["Sc", 0.0115, 0.3582, 0.9121], ["O", 0.9741, 0.4768, 0.5651], ["Tb", 0.6611, 0.3046, 0.9008], ["Sc", 0.7417, 0.7884, 0.936], ["N", 0.8709, 0.6276, 0.6299], ["O", 0.849, 0.3447, 0.8908], ["Tb", 0.271, 0.5048, 0.4926], ["O", 0.6802, 0.4681, 0.7341], ["Tb", 0.0452, 0.6479, 0.6691], ["Sc", 0.8187, 0.0253, 0.5505], ["O", 0.1573, 0.6938, 0.9003], ["O", 0.3999, 0.0511, 0.5201], ["Sc", 0.2746, 0.9836, 0.4879]]}, "structure_after_r2scan": {"lattice_angstrom": [[11.81, 0.0, 0.0], [0.0, 11.81, 0.0], [0.0, 0.0, 34.288]], "sites_fractional": [["In", 0.99, 0.9614, 0.4334], ["In", 0.2611, 0.2474, 0.427], ["In", 0.0168, 0.5025, 0.4344], ["In", 0.2406, 0.7287, 0.4274], ["In", 0.4607, 0.9442, 0.4205], ["In", 0.7897, 0.2951, 0.4421], ["In", 0.4894, 0.4471, 0.4451], ["In", 0.7524, 0.7472, 0.4292], ["P", 0.1281, 0.3717, 0.3872], ["P", 0.3781, 0.1141, 0.3859], ["P", 0.1241, 0.8666, 0.3853], ["P", 0.3831, 0.6047, 0.3904], ["P", 0.6316, 0.3697, 0.3939], ["P", 0.8765, 0.1234, 0.3985], ["P", 0.6274, 0.8669, 0.3853], ["P", 0.8746, 0.6129, 0.3895], ["In", 0.9969, 0.2452, 0.3472], ["In", 0.2447, 0.9962, 0.3429], ["In", 0.9932, 0.7426, 0.3444], ["In", 0.2517, 0.4998, 0.3446], ["In", 0.5063, 0.2519, 0.346], ["In", 0.754, 0.0061, 0.3466], ["In", 0.4915, 0.737, 0.3445], ["In", 0.7443, 0.4958, 0.3458], ["P", 0.125, 0.125, 0.3014], ["P", 0.375, 0.375, 0.3014], ["P", 0.125, 0.625, 0.3014], ["P", 0.375, 0.875, 0.3014], ["P", 0.625, 0.125, 0.3014], ["P", 0.875, 0.375, 0.3014], ["P", 0.625, 0.625, 0.3014], ["P", 0.875, 0.875, 0.3014], ["In", 0.0, 0.0, 0.2583], ["In", 0.25, 0.25, 0.2583], ["In", 0.0, 0.5, 0.2583], ["In", 0.25, 0.75, 0.2583], ["In", 0.5, 0.0, 0.2583], ["In", 0.75, 0.25, 0.2583], ["In", 0.5, 0.5, 0.2583], ["In", 0.75, 0.75, 0.2583], ["P", 0.125, 0.375, 0.2153], ["P", 0.375, 0.125, 0.2153], ["P", 0.125, 0.875, 0.2153], ["P", 0.375, 0.625, 0.2153], ["P", 0.625, 0.375, 0.2153], ["P", 0.875, 0.125, 0.2153], ["P", 0.625, 0.875, 0.2153], ["P", 0.875, 0.625, 0.2153], ["In", 0.0, 0.25, 0.1722], ["In", 0.25, 0.0, 0.1722], ["In", 0.0, 0.75, 0.1722], ["In", 0.25, 0.5, 0.1722], ["In", 0.5, 0.25, 0.1722], ["In", 0.75, 0.0, 0.1722], ["In", 0.5, 0.75, 0.1722], ["In", 0.75, 0.5, 0.1722], ["P", 0.125, 0.125, 0.1292], ["P", 0.375, 0.375, 0.1292], ["P", 0.125, 0.625, 0.1292], ["P", 0.375, 0.875, 0.1292], ["P", 0.625, 0.125, 0.1292], ["P", 0.875, 0.375, 0.1292], ["P", 0.625, 0.625, 0.1292], ["P", 0.875, 0.875, 0.1292], ["In", 0.9882, 0.0137, 0.0852], ["In", 0.2498, 0.252, 0.0865], ["In", 0.9967, 0.5056, 0.085], ["In", 0.2497, 0.7547, 0.0821], ["In", 0.4957, 0.0023, 0.085], ["In", 0.7488, 0.2497, 0.0867], ["In", 0.4925, 0.5109, 0.0833], ["In", 0.7432, 0.7513, 0.0862], ["P", 0.13, 0.3815, 0.0433], ["P", 0.3839, 0.1436, 0.0413], ["P", 0.1216, 0.9036, 0.042], ["P", 0.3773, 0.6377, 0.0353], ["P", 0.6355, 0.3837, 0.0451], ["P", 0.8597, 0.1323, 0.0363], ["P", 0.6084, 0.8633, 0.043], ["P", 0.864, 0.6272, 0.0408], ["In", 0.9888, 0.2811, 0.0006], ["In", 0.2399, 0.0422, 0.998], ["In", 0.975, 0.7826, 0.0064], ["In", 0.2612, 0.4929, 0.9948], ["In", 0.5195, 0.2745, 0.9969], ["In", 0.7255, 0.9893, 0.9985], ["In", 0.4754, 0.8036, 0.9787], ["In", 0.7665, 0.4773, 0.9939], ["O", 0.282, 0.2926, 0.6988], ["O", 0.4161, 0.4113, 0.976], ["Tb", 0.1019, 0.0985, 0.9056], ["N", 0.4453, 0.5589, 0.4907], ["Sc", 0.75, 0.7876, 0.5213], ["Sc", 0.439, 0.0419, 0.9395], ["Sc", 0.9547, 0.182, 0.5954], ["Tb", 0.5263, 0.9467, 0.5488], ["O", 0.8043, 0.6322, 0.8404], ["O", 0.6332, 0.3978, 0.8361], ["O", 0.8924, 0.8634, 0.5437], ["Tb", 0.4116, 0.3551, 0.6551], ["O", 0.857, 0.1735, 0.5335], ["N", 0.8524, 0.9015, 0.7918], ["O", 0.9594, 0.9787, 0.7163], ["Sc", 0.4777, 0.5152, 0.7482], ["O", 0.0238, 0.2176, 0.9466], ["Sc", 0.6733, 0.2929, 0.7118], ["O", 0.1909, 0.1398, 0.4726], ["O", 0.9744, 0.5082, 0.8936], ["O", 0.2203, 0.993, 0.68], ["Sc", 0.0922, 0.216, 0.8092], ["O", 0.4455, 0.2875, 0.8646], ["O", 0.3171, 0.7109, 0.6466], ["Tb", 0.8237, 0.4764, 0.514], ["O", 0.1675, 0.3435, 0.5246], ["O", 0.1111, 0.6982, 0.9792], ["O", 0.1145, 0.8938, 0.7891], ["Tb", 0.2468, 0.7162, 0.7957], ["N", 0.3572, 0.3394, 0.4668], ["O", 0.4167, 0.5183, 0.6898], ["O", 0.6685, 0.7885, 0.5731], ["O", 0.0314, 0.2817, 0.7118], ["O", 0.3372, 0.9173, 0.9703], ["Tb", 0.0373, 0.222, 0.5038], ["O", 0.4598, 0.9777, 0.8879], ["Tb", 0.1148, 0.0975, 0.7124], ["Sc", 0.9089, 0.2671, 0.6734], ["Tb", 0.4494, 0.4748, 0.835], ["O", 0.961, 0.8167, 0.8567], ["N", 0.1958, 0.4699, 0.9371], ["O", 0.7903, 0.397, 0.6731], ["N", 0.2146, 0.1417, 0.7698], ["O", 0.1359, 0.7526, 0.7012], ["Sc", 0.2784, 0.3019, 0.7571], ["Tb", 0.8221, 0.0618, 0.7547], ["Sc", 0.016, 0.7569, 0.4925], ["N", 0.3791, 0.7089, 0.9337], ["O", 0.8801, 0.685, 0.9337], ["Sc", 0.1946, 0.8562, 0.6544], ["O", 0.3367, 0.6275, 0.7513], ["Tb", 0.6847, 0.1126, 0.6385], ["Tb", 0.5523, 0.2416, 0.8085], ["Sc", 0.1435, 0.3594, 0.6728], ["O", 0.0784, 0.1279, 0.5579], ["Tb", 0.0068, 0.6427, 0.8503], ["N", 0.6622, 0.4505, 0.9449], ["Tb", 0.9853, 0.7906, 0.7526], ["O", 0.1053, 0.9249, 0.9334], ["O", 0.9355, 0.1375, 0.799], ["O", 0.3355, 0.6331, 0.8461], ["Sc", 0.0495, 0.5765, 0.9419], ["Sc", 0.2569, 0.622, 0.7005], ["Sc", 0.9851, 0.9689, 0.8269], ["O", 0.3439, 0.8687, 0.8169], ["Sc", 0.8284, 0.4374, 0.611], ["O", 0.6727, 0.937, 0.5115], ["N", 0.9346, 0.3751, 0.4696], ["O", 0.0003, 0.3512, 0.6278], ["O", 0.6174, 0.8622, 0.8419], ["N", 0.4322, 0.3692, 0.778], ["Sc", 0.4765, 0.7251, 0.4893], ["O", 0.0913, 0.923, 0.4855], ["Tb", 0.0581, 0.9362, 0.571], ["Tb", 0.6467, 0.0013, 0.8835], ["Sc", 0.848, 0.2645, 0.8359], ["O", 0.4821, 0.3095, 0.5495], ["O", 0.8721, 0.3913, 0.7983], ["O", 0.0165, 0.8441, 0.6329], ["O", 0.8921, 0.0258, 0.5977], ["O", 0.7863, 0.1634, 0.6946], ["N", 0.1242, 0.6293, 0.4635], ["Tb", 0.3534, 0.3103, 0.9221], ["Tb", 0.7473, 0.5714, 0.6913], ["O", 0.6864, 0.1689, 0.8545], ["O", 0.4271, 0.7689, 0.5424], ["O", 0.106, 0.6109, 0.6072], ["N", 0.3581, 0.8503, 0.4582], ["Tb", 0.499, 0.4893, 0.5533], ["O", 0.1005, 0.7559, 0.5435], ["Tb", 0.7838, 0.5499, 0.9017], ["Tb", 0.1352, 0.4381, 0.5832], ["Tb", 0.0219, 0.4843, 0.7566], ["O", 0.8872, 0.833, 0.4563], ["Tb", 0.953, 0.6693, 0.5765], ["O", 0.8787, 0.6554, 0.5131], ["O", 0.6942, 0.3391, 0.4911], ["O", 0.5494, 0.5847, 0.7963], ["Sc", 0.2386, 0.9983, 0.8029], ["O", 0.7755, 0.869, 0.8942], ["O", 0.6311, 0.6696, 0.923], ["Tb", 0.7248, 0.5112, 0.7954], ["O", 0.7015, 0.4441, 0.5655], ["O", 0.6767, 0.2003, 0.7629], ["Tb", 0.2611, 0.7135, 0.5776], ["N", 0.898, 0.6279, 0.7237], ["O", 0.7943, 0.2532, 0.6099], ["O", 0.2879, 0.5326, 0.5537], ["N", 0.5168, 0.2011, 0.941], ["N", 0.0704, 0.6422, 0.7907], ["Sc", 0.7233, 0.7716, 0.6276], ["O", 0.86, 0.8831, 0.9729], ["O", 0.9442, 0.0222, 0.8841], ["O", 0.1462, 0.3643, 0.7873], ["N", 0.6385, 0.0782, 0.576], ["O", 0.7539, 0.928, 0.6523], ["O", 0.6502, 0.7134, 0.4778], ["Sc", 0.9201, 0.9696, 0.6565], ["O", 0.9981, 0.1277, 0.6518], ["Sc", 0.2892, 0.5927, 0.9024], ["O", 0.6171, 0.6933, 0.6636], ["O", 0.436, 0.4827, 0.9011], ["O", 0.2486, 0.3617, 0.6243], ["O", 0.2738, 0.1321, 0.9419], ["Sc", 0.4678, 0.6293, 0.6498], ["O", 0.9275, 0.4296, 0.9689], ["Tb", 0.334, 0.2325, 0.5217], ["O", 0.4776, 0.5017, 0.6151], ["O", 0.0157, 0.2593, 0.8629], ["Sc", 0.9467, 0.8765, 0.9118], ["Sc", 0.2107, 0.7966, 0.9456], ["Sc", 0.5178, 0.55, 0.9448], ["O", 0.1424, 0.0695, 0.8431], ["O", 0.5679, 0.2451, 0.669], ["O", 0.2212, 0.887, 0.5963], ["Sc", 0.7798, 0.8066, 0.8358], ["N", 0.6064, 0.9358, 0.9521], ["N", 0.1271, 0.5115, 0.6979], ["Tb", 0.6731, 0.2586, 0.5506], ["Tb", 0.4525, 0.8052, 0.8614], ["Sc", 0.9697, 0.3449, 0.9103], ["O", 0.9388, 0.4766, 0.5643], ["Tb", 0.6261, 0.3084, 0.8979], ["Sc", 0.7306, 0.7914, 0.9417], ["N", 0.8373, 0.6223, 0.6294], ["O", 0.8138, 0.3462, 0.8885], ["Tb", 0.2566, 0.498, 0.493], ["O", 0.6466, 0.4613, 0.7344], ["Tb", 0.0124, 0.6419, 0.6687], ["Sc", 0.7899, 0.0192, 0.5495], ["O", 0.1396, 0.6862, 0.9021], ["O", 0.3757, 0.047, 0.5195], ["Sc", 0.2558, 0.9798, 0.4854]]}, "definitions": "The barrier for holes is the channel's valence edge less the insulator's, and that for electrons is the insulator's conduction edge less the channel's. By our own rule, the glass's valence edge passes over one filled level for every 20 anions, which in oxides usually puts it 0.2 to 0.7 eV under the highest, and with nitrogen can put it further. Its conduction edge passes over up to as many empty levels that are spread over fewer than ten atoms.", "run_times": ["r²SCAN and HSE06 on the channel's crystal in our DFT code (8 atoms): 28 s on 16 vCPUs (AMD EPYC).", "melt, quench and vibrations of the glass with PET-MAD, 6 runs (104 atoms): 1,867 to 4,102 s each on 4 vCPUs (AMD EPYC).", "r²SCAN relaxation of the glass in our DFT code, 6 runs (104 atoms): 170 to 653 s each on 16 vCPUs (AMD EPYC, Intel Xeon).", "levels of the glass in our DFT code, once with HSE06 and twice with dielectric-dependent PBE0, 6 runs (104 atoms): 413 to 1,219 s each on 16 vCPUs (Intel Xeon).", "melt and quench of the insulator on the channel with PET-MAD, 10 runs (241 atoms): 643 to 1,554 s each on 16 vCPUs (AMD EPYC, Intel Xeon).", "r²SCAN relaxation of the stack in our DFT code, 10 runs (241 atoms): 414 to 930 s each on 16 vCPUs (Intel Xeon)."]}